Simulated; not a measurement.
{"formula": "Bi6SeO12", "space_group": "R-3", "property": "point defect", "of": {"defect": "N on O's site", "site": ["O", "18f", 0.0363, 0.161, 0.8894]}, "method": {"name": "r²SCAN supercell at one k-point, searched from several starting structures in PBEsol, relaxed in VASP, given its energies by single points in our DFT code, corrected for its size, and set against HSE06's band edges", "program": "VASP 6.6.1 for the supercells' structures, with our DFT code for their energies, our DFT code for the band edges and the permittivity, and pydefect 0.10.1 for the correction", "known_error": "Twenty-four acceptors' levels were 0.26 eV from measured ones on average, and mostly too deep; formation energies were 0.5 eV off for Schottky and Frenkel pairs, nearly all in halides, and a like calculation of neutral oxygen vacancies was 0.8 eV off. All those tests but the oxygen vacancies' had VASP's energies for the supercells, and not our DFT code's. The cells weren't relaxed again in our DFT code, which would usually change the energies only slightly. A capture's relaxation and emission peak are more sensitive to that."}, "notes": ["The remaining notes are on the crystal's structure and ground state.", "With spin–orbit coupling a gap in r²SCAN is usually too narrow, so it needn't be nearer the real one than the gap without."], "caution": "Some of these results are doubtful; see the notes after them.", "structure": {"cell": {"a": 10.412, "c": 9.186}, "sites": [["Bi", "18f", 0.0471, 0.2372, 0.6597], ["Se", "3a", 0, 0, 0], ["O", "18f", 0.0363, 0.161, 0.8894], ["O", "18f", 0.0399, 0.203, 0.3922]], "relaxed_in": "r²SCAN", "starting_structure": "a calculated one from the Alexandria database"}, "values": {"host_band_gap_eV": 3.03, "stable_charges": null, "transition_levels": [{"charges": "+3/+2", "above_valence_band_eV": null, "below_conduction_band_eV": null}, {"charges": "+2/+1", "above_valence_band_eV": null, "below_conduction_band_eV": null}, {"charges": "+1/0", "above_valence_band_eV": null, "below_conduction_band_eV": null}, {"charges": "0/-1", "above_valence_band_eV": 1.76, "below_conduction_band_eV": 1.26}], "formation_energy_with_fermi_level_at_valence_band_top_eV": {"+3": null, "+2": null, "+1": null, "0": 3.93, "-1": 5.69}, "formation_energy_with_fermi_level_in_mid_gap_eV": null, "growth_for_these_energies": {"chemical_potentials_from_elements_at_0_K_eV": {"N": -1.03, "O": -0.62}, "in_equilibrium_with": ["the phases into which the crystal would decompose, in its place", "N₂ gas at 1000 K and 1 bar", "solid Bi₁₀O₁₂(SeO₄)₃ (structure by analogy)", "solid Bi₁₄O₂₀(SeO₄) (structure by analogy)", "solid Bi₂O₂(SeO₃) from the Materials Project"]}, "unpaired_electrons": {"+3": null, "+2": null, "+1": 0, "0": 1, "-1": 0}}, "ground_state": {"method": "r²SCAN", "program": "our DFT code", "energy_above_hull_meV_per_atom": 103, "magnetic_order": "none"}, "notes_on_the_results": {"notes": ["Charges from +3 to −1 were calculated, in a supercell of 76 atoms whose images lie 10.4 Å apart. There, at one mean-value k-point, away from Γ, VASP relaxed 19 defect structures with PBEsol, and then, with r²SCAN, the best at each charge that the defect held. A relaxation stops, often at its first step in the second functional, once it is predicted to gain under 4 meV more in the first or 8 meV in the second, and that gain is counted. One that runs out of steps may have up to 50 meV left. The size correction (after Kumagai and Oba) uses a static permittivity of 25 to 46 by axis. Of two sites it is on the one that is lowest at a charge of −1, by 0.08 eV in PBEsol. Its other charges were started only there, and on another site its levels may differ.", "Aligned by the mean electrostatic potential, HSE06's valence-band top lies 0.47 eV below r²SCAN's, and its conduction-band bottom 0.30 eV above r²SCAN's, whose gap is 2.25 eV with the supercell's settings. These values leave out spin–orbit coupling, which narrows the ground state's gap by 0.13 eV. Unless it is said below, a deep level stays put while those edges move, so its depth changes by that edge's shift.", "The formation energies and levels are from single points in our DFT code with r²SCAN, at the same k-point, on the structures that VASP relaxed: the perfect cell's and the defect's at charges of +3, +2, +1, 0 and −1, and also as the trapped hole distorts it. The elements' energies are our DFT code's too, as the chemical potentials are. The structures, the spins, the orbitals that decide which states count and the relaxation that follows a capture are VASP's. So are r²SCAN's own gap and band edges above.", "At a charge of −1, it has 1 O at 1.32 Å and 1 Se at 1.88 Å, where O had 1 Se at 1.83 Å and 1 Bi at 2.24 Å (of which 1 Bi is now 4.34 Å away), and lies 2.0 Å off the site, and 5 O atoms have moved 0.6 to 0.8 Å off their sites. At a charge of 0, with one unpaired electron and 85% of the atoms' spin on one N and one O, it has 1 O at 1.26 Å, where O had 1 Se at 1.83 Å and 1 Bi at 2.24 Å (of which 1 Bi is now 4.23 Å away and 1 Se is now 2.04 Å away), and lies 1.9 Å off the site, and 3 O atoms have moved 0.7 Å off their sites. At a charge of +2, with one unpaired electron and 83% of the atoms' spin on one N and one O, it has 1 O at 1.25 Å, where O had 1 Se at 1.83 Å and 1 Bi at 2.24 Å (of which 1 Bi is now 4.04 Å away and 1 Se is now 2.07 Å away), and lies 1.8 Å off the site. At a charge of +3, it has 1 O at 1.21 Å, where O had 1 Se at 1.83 Å and 1 Bi at 2.24 Å (of which 1 Bi is now 4.14 Å away and 1 Se is now 2.08 Å away), and lies 1.9 Å off the site.", "By these energies the crystal can't form from O₂ at 1000 K and 1 bar (−1.10 eV for O), so, of the growths that its competing phases allow, the one that needs the least of that gas is taken, whether or not it is the best. These energies put the crystal 103 meV per atom above its competing phases of other formulas, so it is taken as level with them, which narrows the chemical potentials' range or fixes them.", "The closed shell at a charge of +1 came out unstable beside a stable open one, from whose structure it wasn't started. So a lower form or spin of it may have been missed, and its energy and levels aren't settled. That charge may be the lowest in mid-gap, so the energy there isn't settled.", "These numbers aren't settled, and are only for information. With the Fermi level at the valence-band top, the formation energy came out at 3.09 eV at a charge of +1.", "No growth is in equilibrium with so unstable a crystal. Its own atoms' chemical potentials are on average 0.10 eV higher than those that are used, and one element's may be many times that, which would shift the formation energies, but not the levels.", "Its structure at a charge of +1 isn't described here, and may differ by bonds that are broken or made. At a charge of −1 it has moved so far that it is really an interstitial beside a vacancy. Only the nearest neighbours are listed, so longer bonds may be left out. In such a compound of Bi, HSE06's gap may be too wide as well as too narrow, and the levels' depths err with it. The edges' error also passes into the formation energies of charged states, and of those with a shallow or localised carrier.", "At one or more charges, the potentials at the distant atoms, on which the correction for the supercell's size is aligned, disagree among themselves. So that correction is unusually uncertain there, and the values that it's likeliest to spoil aren't given.", "With two or more holes, this defect may have a lower structure than the search found, since the atoms around it can then bond or move in more ways than were tried. So the values that this is likeliest to change aren't given, and the others are for the structures that were found.", "The remaining notes are on the crystal's structure and ground state.", "Without spin–orbit coupling, a wide gap in r²SCAN of an oxide of Bi is typically within about 10% of the measured edge of absorption."]}, "run_times": {"this_property": ["Our DFT code, r²SCAN single point, 9 runs: from 22 s (76 atoms, 1 k-point) to 78 s (76 atoms, 1 k-point, spin-polarised) on 4 vCPUs, summing to 6.2 min.", "Our DFT code, HSE06 single point with band energies (19 atoms, 54 k-points, bands at 2 k-points): 99 s on 16 vCPUs (AMD EPYC).", "Our DFT code, r²SCAN single point with band energies, 2 runs (19 atoms, 80 k-points): 16 s (bands at 4 k-points) and 23 s (bands at 14 k-points) on 4 vCPUs (Intel Xeon).", "Our DFT code, r²SCAN DFPT Γ-point phonons, permittivity and Born charges with their ground state (19 atoms, 4×4×4 k-mesh, further k-points of its own for the field's response): 3.6 min on 4 vCPUs (Intel Xeon 6975P-C).", "pydefect, finite-size charge corrections, 27 runs: 2 to 4 s each on 4 vCPUs, summing to 70 s.", "Its runs, timed or not, include those on the perfect crystal, and any on an element, but not those behind its hull of competing phases."]}}